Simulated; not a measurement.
{"formula": "Hf4Nb2Al3C3", "space_group": "C2/c", "property": "plasma frequency and Fermi velocity", "method": {"name": "r²SCAN", "program": "The DFT code and BoltzTraP2 26.3.1", "known_error": "In our tests on 28 metals, its plasma frequencies missed the measured ones by 13% in the median and were mostly too high, most of all in the magnets Fe and FeSn, at 1.7 and 2.6 times the measured."}, "notes": ["BoltzTraP2 interpolated the bands from 9042 irreducible k-points. The sums over the Fermi surface are at 300 K, without spin–orbit coupling. The plasma frequency is Drude's, unscreened. All electrons are taken to have one mean free path λ, which isn't calculated. Correlations that make electrons heavier are left out."], "values": {"plasma_frequency_eV": 2.87, "rms_fermi_velocity_1e5_m_per_s": 3.92, "resistivity_times_mean_free_path_1e-16_ohm_m2": 25.4, "lowest_plasma_frequency_eV": 2.65, "highest_plasma_frequency_eV": 3.04, "resistivity_times_mean_free_path_along_best_axis_1e-16_ohm_m2": 23.6, "resistivity_times_mean_free_path_along_worst_axis_1e-16_ohm_m2": 26.8}, "structure": {"cell": {"a": 9.627, "b": 5.561, "c": 14.499, "beta": 102.78}, "sites": [["Hf", "8f", 0.1139, 0.0809, 0.0915], ["Hf", "8f", 0.2183, 0.0845, 0.4085], ["Nb", "8f", 0.0569, 0.4158, 0.9175], ["Al", "4e", 0, 0.8875, 0.25], ["Al", "8f", 0.152, 0.4312, 0.2493], ["C", "4c", 0.25, 0.25, 0], ["C", "8f", 0.0829, 0.251, 0.5]], "relaxed_in": "r²SCAN", "starting_structure": "a calculated one from the Open Quantum Materials Database"}, "ground_state": {"method": "r²SCAN", "program": "dft", "energy_above_hull_meV_per_atom": 44, "magnetic_order": "none"}, "notes_on_the_results": {"notes": ["The plasma frequency is 3.04 eV at 13° from a, 2.92 along b and 2.65 at 13° from the normal to the ab plane, with a root mean square of 2.87. On their own k-mesh, these sums have 0.32 states per eV and atom at the Fermi level.", "The resistivity times λ is 23.6 × 10⁻¹⁶ Ω m² at 3° from [10−1], 26.1 at 26° from [101] and 26.8 along b, with a harmonic mean of 25.4."]}, "run_times": {"this_property": ["r²SCAN single point with band energies, 23 runs (24 atoms, 120 k-points): from 34 s (bands at 61 k-points) to 4.9 min (bands at 320 k-points) on 16 vCPUs (Intel Xeon), summing to 59 min.", "BoltzTraP2, band interpolation and Boltzmann transport, 4 runs (24 atoms): from 3 s (7 bands, 61 irreducible k-points) to 7 s (8 bands, 1,175 irreducible k-points) on 4 vCPUs (AMD EPYC), summing to 16 s.", "BoltzTraP2, band interpolation and Boltzmann transport, 2 runs (24 atoms, 8 bands): 23 s (3,383 irreducible k-points) and 3.4 min (9,042 irreducible k-points) on 32 vCPUs.", "Together these used 18 vCPU-hours."]}}